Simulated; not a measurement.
{"step": "Co(CH3NC(CH3)NCH2)* → Co* + CH3NC(CH3)NCH2*", "face": "CoAl(110)", "about": "Part of a network of reactions for the thermal atomic layer deposition of CoAl on itself. The slab was cut from the crystal at rev-vdW-DF2's lattice (a = 2.839 Å), and is 6.2 Å thick, with its lowest 50% of atoms held and Al and Co outermost. It's the face that NiAl and RhAl have lowest in rev-vdW-DF2, and its surface energy is 5% above that of CoAl's own lowest, (210), at the middle of the film's range of chemical potentials. In rev-vdW-DF2's tests of this slab with Cl, CO and an adatom, a finer k-mesh than the energies' moved an energy of adsorption by up to 0.02 eV (0.8%), a wider cell (where the site was the same) by 0.006 eV (0.3%), and more held layers by 0.04 eV (1.9%), where the percentages are of those energies' mean size. The clean slab has no moment in rev-vdW-DF2, but r²SCAN+rVV10 has a magnetic state that is 41 meV an atom lower, which isn't used.", "method": "Plane-wave PAW DFT in our DFT code. rev-vdW-DF2 made the structures and vibrations, from starts that learned potentials proposed, and r²SCAN+rVV10, optB88-vdW and RPBE are single points on those structures. optB88-vdW is close kin to rev-vdW-DF2, so their agreement shows little, and RPBE has no dispersion, so it binds large fragments too weakly. A star marks what is adsorbed. Each fragment is alone in its cell on a clean face, where a film that grows is crowded and rough. Energies are electronic, with no zero-point energy unless they say so. The slab is Al32Co32, with its lowest 32 atoms held, in a cell of 0.91 nm² by 25 Å, with a dipole correction. Its k-mesh is 2×2 shifted for structures and 3×3 shifted for energies, which are extrapolated from a Gaussian smearing of 0.2 eV. Each energy had a search for lower electronic states. rev-vdW-DF2's also tested for a magnet, and the other methods have spin only where it found one. Wavenumbers are with the slab held still, so by the reduced mass the stretch of a bond to one of its atoms is too low, by up to about half where that atom is much the lighter. Reactants and products are each at their lowest found, and apart, from runs that aren't among those timed here. Atoms count as bonded within 1.22 times the sum of their covalent radii plus 0.1 Å, and hollows of different stacking aren't told apart.", "search": "The learned potential PET-MAD began 32 scans, and refined the lowest, which it also tried at 24 other places. Another learned potential climbed from 32 copies of the lowest tops. DFT tried 3 of the lowest paths, and a lower one may exist. Moves between sites and conformers are taken to be faster than the step. One calculator jumped between all these structures, which is the likely cause of any warning on its trajectory's energy.", "known_errors": ["Against 15 barriers of small molecules on Ru, Rh, Ir and NiAl, derived from measurements (three are those of functionals that match molecular beams, one of them RPBE), the mean absolute error was 0.41 eV (46% of the mean size) in rev-vdW-DF2, 0.50 (55%) in r²SCAN+rVV10, 0.35 (39%) in optB88-vdW and 0.16 (18%) in RPBE. On average rev-vdW-DF2 put the 7 from the gas 0.56 eV (77%) too low, the 5 splittings on the surface 0.29 eV (31%) too low and the 3 recombinations 0.28 eV (22%) too high. In rev-vdW-DF2, 29 differences between them of over 0.2 eV (0.87 on average) were 58% off, and 86% had the right sign. So rev-vdW-DF2 missed our pass mark (0.2 eV and 25%, with differences under 50% off and 85% right in sign). RPBE met it. Trends between faces are barely tested. No measured case had a halogen, a precursor or a large ligand, or was on Mo or a silicide.", "In all 26 whole reactions that were checked against tabulated enthalpies (of metal halides, carbonyls and RuO₄), all four methods put the way from the gaseous precursor to the film too far uphill, by a mean 1.6 to 1.9 eV a molecule (47% to 57% of the mean size). Their spread doesn't show this error, and how it's shared among the steps is unknown.", "A random 162 steps were searched again on PET-MAD alone, about three times as hard and from another seed. In rev-vdW-DF2 its top was over 0.1 eV lower (about 14% of a typical barrier) in 24, and that much higher in 11. Only 10 of the lower ones were converged saddles that lead to the products, and those were at most 0.5 eV lower.", "As a test of the program alone, VASP made r²SCAN+rVV10 single points on the same structures for 1099 steps of smaller fragments without spin. Its barriers differed from our DFT code's by a mean 0.004 eV (0.6% of their mean size), and by at most 0.03."], "outcome": "The top is a saddle that was converged on DFT's forces, with a negative curvature along its mode. DFT relaxations from its two sides gave the structures before and after it. Those could stop at 0.05 eV/Å, so either may be a shelf and no true minimum.", "top_above_the_reactants_eV": {"rev-vdW-DF2": 0.72, "optB88-vdW": 0.62, "RPBE": 0.91}, "reaction_energy_eV": {"rev-vdW-DF2": 0.04, "optB88-vdW": 0.0, "RPBE": 0.35, "signs": "too near zero to tell"}, "rates": {"about": "By transition-state theory, at kT/h over the highest in free energy of the top and the two sides, with no tunnelling, diffusion or count of equivalent paths. Where two fragments meet, a constant is per site, and is to be multiplied by both coverages. The adsorbate's atoms vibrate harmonically on a rigid slab, with imaginary modes and those under 50 cm⁻¹ raised to that, which understates the entropy of what is loosely bound.", "°C": [200, 300, 400], "forward": {"rev-vdW-DF2_zero_point_change_to_the_top_eV": 0.02, "rev-vdW-DF2_prefactor_over_the_top_at_300_°C_per_s": "3.9e+12", "log10_rate_constant_per_s": {"rev-vdW-DF2": [4.7, 6.1, 7.1], "r²SCAN+rVV10": [1.5, 3.5, 4.8], "optB88-vdW": [5.8, 7.0, 7.9], "RPBE": [2.6, 4.4, 5.7], "range": [4.3, 3.5, 3.1], "range_without_RPBE": [4.3, 3.5, 3.1]}}, "backward": {"rev-vdW-DF2_zero_point_change_to_the_top_eV": -0.02, "rev-vdW-DF2_prefactor_over_the_top_at_300_°C_per_s": "1.7e+13", "log10_rate_constant_per_s": {"rev-vdW-DF2": [6.1, 7.4, 8.3], "r²SCAN+rVV10": [5.6, 7.0, 8.0], "optB88-vdW": [6.8, 7.9, 8.7], "RPBE": [7.3, 8.4, 9.1], "range": [1.7, 1.4, 1.1], "range_without_RPBE": [1.2, 0.9, 0.7]}}}, "in_rev-vdW-DF2": {"apart": {"Co(CH3NC(CH3)NCH2)*": "Co to 2 Al and 2 Co; C to 1 Al and 2 Co; H to 1 Co; N to 1 Al and 1 Co", "Co*": "Co to 2 Al and 2 Co", "CH3NC(CH3)NCH2*": "C to 1 Co (×2); N to 1 Al and 1 Co (×2)"}, "along_the_path": {"before": {"eV_against_the_top_on_the_structures_mesh": -0.54, "parting_Co1–N11_Å": 1.93, "bonded": "Co to 2 Al and 2 Co; C to 1 Co; N to 1 Al and 1 Co"}, "top": {"eV_against_the_top_on_the_structures_mesh": 0.0, "parting_Co1–N11_Å": 2.98, "bonded": "Co to 2 Al and 2 Co; C to 1 Co; N to 1 Al and 1 Co; N to 1 Al"}, "after": {"eV_against_the_top_on_the_structures_mesh": -0.44, "parting_Co1–N11_Å": 3.37, "bonded": "Co to 2 Al and 2 Co; C to 1 Co (×2); N to 1 Al and 1 Co (×2)"}}, "at_the_top": {"bonds_to_the_slab_Å": {"Co1–Co(s)": [2.2, 2.24], "Co1–Al(s)": [2.47, 2.62], "C2–Co(s)": [2.0], "N5–Al(s)": [1.98], "N5–Co(s)": [2.06], "N11–Al(s)": [1.98]}, "own_bonds_Å": {"C2–N5": 1.47, "N5–C6": 1.37, "C6–C7": 1.5, "C6–N11": 1.36, "N11–C12": 1.46}, "bader_charge_e": -1.58, "bader_charges_e": {"Co1": -0.34, "C2": 0.1, "N5": -1.33, "C6": 0.85, "C7": 0.02, "N11": -1.29, "C12": 0.32}, "work_function_eV": {"clean": 5.0, "with_it": 3.61}, "d_band_centre_of_the_bonded_atoms_when_clean_eV": -0.72, "moment_of_the_cell_μB": 3.77, "largest_move_of_a_slab_atom_Å": 0.18, "wavenumbers_cm-1": "90i 101 106 117 132 145 147 187 213 231 272 301 345 382 464 491 519 601 640 783 910 983 999 1055 1079 1107 1124 1136 1318 1328 1355 1402 1410 1421 1431 1440 1448 2894 2911 2931 2949 2967 2983 3024 3057", "structure_Å": "Co1 0.00 0.00 1.53; C2 1.10 -5.24 1.74; H3 1.90 -5.75 2.30; H4 0.17 -5.33 2.33; N5 1.38 -3.83 1.48; C6 2.32 -3.09 2.15; C7 3.08 -3.70 3.29; H8 2.47 -3.67 4.21; H9 4.02 -3.15 3.48; H10 3.34 -4.74 3.09; N11 2.37 -1.76 1.90; C12 3.06 -0.90 2.87; H13 2.71 -1.09 3.90; H14 4.16 -1.03 2.84; H15 2.85 0.15 2.62; Al(s) -1.56 1.14 -0.01; Al(s) 1.83 -1.20 0.08; Co(s) 0.98 1.08 -0.17; Co(s) -0.67 -1.19 -0.19; Co(s) 1.03 -5.87 -0.15; Al(s) 0.09 -3.46 0.03; Co(s) 2.66 -3.70 -0.13"}}, "doubts": ["Some of these results are doubtful; see the notes after them."], "notes_on_the_results": {"doubts": ["Co(CH3NC(CH3)NCH2)* has a moment, but r²SCAN+rVV10 would make the whole slab a magnet. So that method ran without spin, and its energy includes rev-vdW-DF2's change with spin, of -0.28 eV.", "Co(CH3NC(CH3)NCH2)* had the program's warning on its electronic state: lower energy magnetic state.", "Co* has a moment, but r²SCAN+rVV10 would make the whole slab a magnet. So that method ran without spin, and its energy includes rev-vdW-DF2's change with spin, of -0.68 eV.", "Co* has a moment in RPBE that differs from rev-vdW-DF2's by over 2 μB, so that energy may include the slab's own magnetism.", "Co* had the program's warning on its electronic state: unconfirmed state.", "The top has a moment, but r²SCAN+rVV10 would make the whole slab a magnet. So that method ran without spin, and its energy includes rev-vdW-DF2's change with spin, of -0.67 eV.", "The top had the program's warning on its electronic state: unconfirmed state."]}, "run_times": ["a search for a fragment's poses with the learned potential PET-MAD (79 atoms): 544 s on 16 vCPUs (AMD EPYC).", "a search for a step's saddles with the learned potential PET-MAD (79 atoms): 1,660 s on 16 vCPUs (Intel Xeon).", "rev-vdW-DF2 search for a saddle and its ends in our DFT code, with the learned potential PET-MAD choosing the steps, 2 runs (79 atoms): 1,003 to 1,255 s each on 16 vCPUs (AMD EPYC, Intel Xeon).", "rev-vdW-DF2 relaxation of a slab in our DFT code (64 atoms): 17 s on 16 vCPUs (AMD EPYC).", "rev-vdW-DF2 single point on a slab in our DFT code, with a search for lower electronic states, 4 runs (64 to 79 atoms): 11 to 620 s each on 16 vCPUs (AMD EPYC).", "r²SCAN+rVV10 single point on a slab in our DFT code, with a search for lower electronic states, 2 runs (64 to 79 atoms): 66 to 102 s each on 16 vCPUs (AMD EPYC).", "optB88-vdW single point on a slab in our DFT code, with a search for lower electronic states, 2 runs (64 to 79 atoms): 23 to 2,163 s each on 16 vCPUs (AMD EPYC, Intel Xeon).", "RPBE single point on a slab in our DFT code, with a search for lower electronic states, 2 runs (64 to 79 atoms): 18 to 1,132 s each on 16 vCPUs (AMD EPYC).", "searches for saddles and their ends with a learned potential, and not DFT (79 atoms): 18 s on one shared H100.", "rev-vdW-DF2 force constants of an adsorbate by finite differences in our DFT code, 3 runs (79 atoms): 481 to 1,319 s each on 16 vCPUs (AMD EPYC, Intel Xeon)."]}